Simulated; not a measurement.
{"formula": "CuNpO4", "space_group": "P2_1/c", "property": "magnetic ordering temperature, exchange couplings and magnons", "method": {"name": "r²SCAN+U (U = 3 eV on Cu) fit to collinear orders' energies, with a classical Monte Carlo", "program": "The DFT code and UppASD 6.0.2", "known_error": "Our tests had too few crystals with such spins to give its error."}, "notes": ["The couplings are from the energies of collinear orders, with the relaxed crystal held. 27 runs were made, in cells of up to 24 atoms. The k-meshes have 32 to 60 points.", "The Curie–Weiss temperature is much rougher than an ordering temperature, and can have the wrong sign where couplings compete.", "With the same couplings, quantum spins S would have mean-field and Curie–Weiss temperatures (S + 1)/S times as large as these classical ones.", "With a U the couplings and magnons may still be too strong. Classical spins order too low, which can hide that in the temperature.", "The remaining notes are on the crystal's structure and ground state.", "A partly filled 5f shell has several states in r²SCAN, and a calculation can end in one that is up to 0.1 eV per atom above the lowest, with another gap and another ranking of the magnetic orders.", "The ground state's moments on neptunium are the spins alone, without the orbital moments that spin–orbit coupling brings. The real moments on neptunium, and their order, may be quite different, or they may vanish.", "r²SCAN puts the filled 5f levels of neptunium too high and the empty ones too low, so the real gap may be much wider than r²SCAN's, as it was by 1.5 to 2 eV in our tests of three dioxides.", "With spin–orbit coupling a gap in r²SCAN+U is usually too narrow, so it needn't be nearer the real one than the gap without.", "r²SCAN+U can choose the wrong magnetic order, or give one to a crystal that really has none."], "values": {"neel_temperature_K": null}, "structure": {"cell": {"a": 5.448, "b": 4.968, "c": 6.161, "beta": 111.99}, "sites": [["Cu", "2a", 0, 0, 0], ["Np", "2d", 0.5, 0, 0.5], ["O", "4e", 0.1877, 0.202, 0.42], ["O", "4e", 0.331, 0.6827, 0.6611]], "relaxed_in": "r²SCAN+U (U = 3 eV on Cu)", "starting_structure": "a calculated one, made by putting other elements into a structure from the Materials Project or the Crystallography Open Database and relaxing it with the learned potential PET-OMat"}, "ground_state": {"method": "r²SCAN+U", "program": "dft", "energy_above_hull_meV_per_atom": 0, "magnetic_order": "antiferromagnetic"}, "notes_on_the_results": {"notes": ["Because of the f moments of Np, none of the figures below is given as a value.", "They are fitted to E = −Σ J e·e over pairs of unit vectors, so a positive J favours parallel spins. There are 16 couplings, out to 6.2 Å, which take in those of longer bonds. Of the couplings, 11 are too small to tell from none, and taken as none. The fit has no separate term for 2 bonds within that reach, the shortest at 5.94 Å, so their couplings are either missing or taken in by others. The fit misses the energies by 0.50 meV per spin, where those energies span 27 meV per spin. With only 7 of the couplings it misses by 0.65, so the others may be standing in for something else, and the results are rough. The spins are Cu 1.0 and Np 1.0 μB, by the orders' net moments. Spin–orbit coupling is left out, and the functional describes the f moments of Np badly, so what follows may be far from the truth.", "The chief couplings in meV, each with the first atom's number of such neighbours and how their spins lie: Cu–Np +10.6 (2 at 3.69 Å, parallel), +1.7 (2 at 3.69 Å, parallel); Cu–Cu +0.37 (4 at 3.96 Å, opposed), −0.6 (4 at 5.72 Å, opposed); Np–Np −1.1 (4 at 3.96 Å, opposed).", "All of one atom's couplings add up to: Cu +25.4, Np +28.9 meV. In such a sum each counts as positive where it favours this order. In the model, parallel spins lie 2.6 meV per spin above this order, with the structure held.", "In the model this order is stable against every small turn, so no spiral, canting or other order lies lower.", "In a classical Monte Carlo (UppASD) it orders at 59 K, against 105 K in mean field. The Curie–Weiss temperature is +85 K for these classical spins.", "Magnons, by UppASD's linear spin-wave theory without anisotropy: their band is 104 meV wide, and long waves travel at 6.9 km/s in the fastest direction and 2.1 in the slowest."]}, "run_times": {"this_property": ["r²SCAN+U single point, 10 runs (spin-polarised): from 59 s (12 atoms, 60 k-points) to 4.4 min (24 atoms, 32 k-points) on 4 vCPUs (Intel Xeon), summing to 19 min.", "r²SCAN+U single point, 17 runs (24 atoms, spin-polarised): from 41 s to 2.1 min (both of those: 36 k-points) on 16 vCPUs (Intel Xeon), summing to 19 min.", "UppASD, classical Heisenberg Monte Carlo temperature scan with the model's ground state and spin waves (4 spins and 20 couplings per cell, supercells of some thousands of spins): 16 s on 16 vCPUs (Intel Xeon).", "Together these used 6.5 vCPU-hours."]}}